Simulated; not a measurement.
{"material": "anatase TiO₂ with 1 In for Ti and 1 P for Ti in 16 formula units, in the lowest arrangement found, stress-free", "wanted": "its permittivity, soft modes and gap, as a capacitor's dielectric", "series": ["anatase TiO₂ with 1 M for Ti and 1 P for Ti in 16 formula units, in the lowest arrangement found, stress-free: M changes", "anatase TiO₂ with n times 1 In for Ti and 1 P for Ti, in the lowest arrangement found, stress-free: the share changes", "anatase TiO₂ with 1 In for Ti in 16 formula units, made neutral, in the lowest arrangement found, stress-free: what makes it neutral changes", "anatase TiO₂ with 1 In for Ti and 1 M for Ti in 16 formula units, in the lowest arrangement found, stress-free: M changes"], "method": "Plane-wave PAW DFT in VASP 6.6.1 (a patched build, r10), at 0 K and without spin, in a neutral periodic cell, Ti₁₄InPO₃₂. It has a cutoff of 600 eV, mostly the GW potentials, a correction for Pulay stress, and 4 k-points, moved a quarter of a step off Γ. The learned potential PET-MAD relaxed all 5 distinct arrangements of the added and missing atoms. It then searched for distortions from 184 shaken starts, and PBEsol relaxed its lowest 2 minima and went on from the lowest. The arrangements had two searches, of which the second and longer favoured symmetric ones, and replaced the first only if PBEsol put it 3 meV per formula unit lower. As the cell repeats, its added In and P atoms form endless rows of sites under 4 Å apart. Each functional relaxed the atoms and the lattice itself, and went on downhill wherever a vibration at Γ was unstable, alone or with a strain, whose stiffness was taken from the learned potential. So only distortions with this cell's period were tried. Force constants are by central differences: along all 141 directions in PBEsol, and along the soft and polar ones (22 in r²SCAN+rVV10 and 26 in the LDA) in the others, with PBEsol's between the rest. Optical permittivities and Born charges are by perturbation theory, which VASP doesn't have for meta-GGAs. So each permittivity that is labelled r²SCAN+rVV10 has that functional's structure and forces, but PBEsol's optical part and Born charges on that structure. For fields of 1 MV/cm, the atoms are relaxed at fixed strain under the field's forces on their zero-field Born charges, with the symmetry that the field leaves. Gaps are on a finer mesh through Γ. A hybrid's is for the r²SCAN+rVV10 structure, as PBEsol's gap there plus the hybrid's change from it on a coarse mesh. The dielectric-dependent hybrid is PBE0 with its share of exact exchange set to 1 over PBEsol's mean optical permittivity there.", "definitions": "Permittivities are relative and at fixed strain, for one domain with classical ions at 0 K, and have no part from moving walls, hopping defects or carriers. a, b and c are the conventional axes of the ideal anatase structure, as this cell deforms them. Where it shears them, values along a, b and c are along the three perpendicular directions that lie nearest to them. A mean is a third of the trace. A numerical range is for every force constant being 0.1 eV/Å² stiffer or softer, and a permittivity is given as over a value where a direction that carries a dipole is too flat to resolve. The permittivity between two fields is the change in electric displacement over the change in field, each applied to the relaxed cell. An axis's soft mode is the lowest transverse vibration that gives at least a tenth of the ions' permittivity along it, or else the one that gives most. Where several give about a tenth, a slight change in the forces can change which that is. A negative frequency is an imaginary one. A polar distortion is one that allows a polarisation which the ions on their ideal sites wouldn't, and may be only a dopant's off-centring. Shifts are from the nearest ideal sites, less the anions' mean shift. Their polarisation has no part from the electrons, and includes that of the atoms that move around a dopant or vacancy, which isn't ferroelectricity. Space groups hold within 0.012 Å, and coordinations are Hoppe's effective ones. A cell's framework is the bonds of the cations on Ti's sites, up to 1.3 times each one's mean length. The cell counts as its phase while it keeps most of the ideal framework's bonds, gains few others, and keeps roughly its shape, so it may be tilted, distorted, or rebuilt around a dopant.", "known_errors": ["Against measurements, where the first method is judged by marks that were set beforehand. In these checks alone, a cell with any polar distortion counts as having a 1/ε of 0, since none of the measured crystals is ferroelectric.", "1/ε of rutile, anatase, SnO₂ and GeO₂ at room temperature, in r²SCAN+rVV10, PBEsol and the LDA: 7 values are off by a mean 27%, 31% and 21%, or with signs −23%, −31% and −19% (mark 20%). That misses.", "1/ε of rutile, titanates and BaZrO₃ under 50 K, in r²SCAN+rVV10, PBEsol and the LDA: 6 values are off by a mean 32%, 49% and 31%, or with signs −27%, −49% and −2.7% (mark 20%). That misses.", "1/ε between undoped oxides or their axes, in r²SCAN+rVV10, PBEsol and the LDA: 20 changes are off by 23%, 24% and 26% of their mean size (mark 50%); the sign is right in 20, 20 and 20 of 20 (mark 80%). That passes. Scored again afterwards, with each polar cell's own permittivity: 20 changes are off by 24%, 26% and 26% of their mean size; the sign is right in 20, 19 and 20 of 20.", "1/ε with doping or alloying, in rutile, perovskites and MgO, where Al in rutile has only a sign, in r²SCAN+rVV10, PBEsol and the LDA: 7 changes are off by 132%, 122% and 136% of their mean size (mark 50%); the sign is right in 8, 5 and 7 of 10 (mark 80%). That misses. Scored again afterwards, with each polar cell's own permittivity: 7 changes are off by 62%, 72% and 63% of their mean size; the sign is right in 8, 6 and 7 of 10.", "SrTiO₃'s permittivity between ±1 MV/cm at room temperature, from a fit that is probably extrapolated, and which of two directions in rutile a field lowers more, in r²SCAN+rVV10, PBEsol and the LDA: 1 value is off by 39%, 54% and 17%, or with signs 39%, 54% and 17% (mark 30%); the sign is right in 1, 1 and 1 of 1 (mark 100%). That misses.", "Undoped oxides' soft modes at room temperature, in r²SCAN+rVV10, PBEsol and the LDA: 11 values are off by a mean 17%, 27% and 15%, or with signs −14%, −27% and −9% (mark 15%). That misses.", "Undoped oxides' lattice constants at room temperature, in r²SCAN+rVV10, PBEsol and the LDA: 12 values are off by a mean 0.2%, 0.3% and 1.2%, or with signs −0.2%, −0.3% and −1.2% (mark 0.5%). That passes.", "Undoped oxides' optical permittivity, which for the first method is PBEsol's on its structure, in r²SCAN+rVV10, PBEsol and the LDA: 7 values are off by a mean 15%, 16% and 15%, or with signs 15%, 16% and 15% (mark 10%). That misses.", "Undoped oxides' gaps, mostly optical ones, in HSE06, the dielectric-dependent hybrid, r²SCAN+rVV10, PBEsol and the LDA: 18 values are off by a mean 8%, 6%, 29%, 42% and 40%, or with signs −2.6%, 3.0%, −29%, −42% and −40% (mark 10%); 11 changes are off by 38%, 20%, 38%, 48% and 43% of their mean size (mark 50%); the sign is right in 10, 11, 10, 9 and 10 of 11 (mark 80%). That passes.", "A ferroelectric cell's permittivity is that of one frozen domain. So a dopant or strain that makes it more polar can lower it here, and yet raise it at room temperature, by bringing the Curie point nearer. No such permittivity has a check against measurements.", "A finer k-mesh moved a soft mode's force constant by up to 0.1 eV/Å² in rutile, anatase and SrTiO₃, which is about 3% of a permittivity of 100, and 30% of one of 1,000. Equivalent axes can differ by as much. Four cases were repeated whole on finer meshes, which moved their gaps by under 1%.", "In the first 63 repeats in Quantum ESPRESSO, with other potentials, PBEsol's 1/ε differed by a median 3%. Soft crystals differed more: KTaO₃'s permittivity was about 330 here and 2,500 there, and BaO's 109 and 75.", "A doped cell is one arrangement, and not an average over them. So the arrangement, and the cell's shape, can decide the sign of a change, and of a trend with the share.", "The learned potential slightly favours polar forms. Of the first 135 cells that were searched again from another seed, two ended lower, by 1 and 4 meV per formula unit. "], "doubts": ["Some of these results are doubtful; see the notes after them."], "static_permittivity_along_a_b_c": {"r²SCAN+rVV10": [86.5, 60.3, 23.2], "PBEsol": [91.6, 58.8, 24.4], "LDA": [59.4, 102, 22.2]}, "mean_static_permittivity": {"r²SCAN+rVV10": 56.7, "PBEsol": 58.3, "LDA": 61.3}, "optical_permittivity_along_a_b_c": {"PBEsol on the r²SCAN+rVV10 structure": [6.54, 6.05, 5.66], "PBEsol": [6.52, 6.03, 5.66], "LDA": [6.57, 6.15, 5.69]}, "along a (the most polarisable axis in PBEsol)": {"static_permittivity's_numerical_range": {"r²SCAN+rVV10": [78.1, 101], "PBEsol": [82.7, 106], "LDA": [56.7, 63.0]}, "permittivity_between_fields_of_±1_MV_per_cm": {"r²SCAN+rVV10": 63.8, "PBEsol": 65.5, "LDA": 55.2}, "polarisation_gained_in_each_field_uC_per_cm2": {"r²SCAN+rVV10": [5.56, 5.56], "PBEsol": [5.71, 5.71], "LDA": [4.8, 4.8]}, "energy_stored_in_each_field_J_per_cm3": {"r²SCAN+rVV10": [2.49, 2.49], "PBEsol": [2.54, 2.54], "LDA": [2.31, 2.31]}}, "soft_mode_along_a_b_c_per_cm": {"r²SCAN+rVV10": [33, 104, 307], "PBEsol": [53, 135, 297], "LDA": [38, 35, 309]}, "its_share_of_the_ions'_permittivity": {"r²SCAN+rVV10": [0.13, 0.1, 0.14], "PBEsol": [0.42, 0.11, 0.13], "LDA": [0.11, 0.41, 0.13]}, "the_cell's_lowest_and_highest_optical_vibration_per_cm": {"PBEsol": [34, 985]}, "gap_eV": {"r²SCAN+rVV10": 2.51, "PBEsol": 2.13, "LDA": 2.09, "HSE06": 3.66, "dielectric-dependent hybrid": 3.6}, "dielectric-dependent_hybrid's_share_of_exact_exchange": 0.164, "space_group": {"r²SCAN+rVV10": "Pm, with a polar distortion", "PBEsol": "Pm, with a polar distortion", "LDA": "Pm, with a polar distortion"}, "a_b_c_A": {"r²SCAN+rVV10": [3.716, 3.835, 9.721], "PBEsol": [3.715, 3.83, 9.753], "LDA": [3.689, 3.789, 9.666]}, "angles_deg": {"r²SCAN+rVV10": [90.0, 90.0, 90.0], "PBEsol": [90.0, 90.0, 90.0], "LDA": [89.9, 90.0, 90.0]}, "volume_per_formula_unit_A3": {"r²SCAN+rVV10": 34.64, "PBEsol": 34.69, "LDA": 33.78}, "mean_polar_shift_of_Ti_along_a_b_c_A": {"r²SCAN+rVV10": [0.0, -0.01, -0.008], "PBEsol": [0.0, -0.012, -0.007], "LDA": [0.0, -0.007, -0.01]}, "polarisation_of_the_ions'_shifts_by_formal_charges_uC_per_cm2": {"r²SCAN+rVV10": 9.2, "PBEsol": 9.1, "LDA": 8.5}, "what_explains_them_in_r²SCAN+rVV10": {"by_element": {"Ti": {"mean_bond_A": 1.938, "shortest_bond_A": 1.777, "coordination": 5.7, "largest_shift_A": 0.16, "mean_PBEsol_born_charge_along_a_b_c_e": [6.74, 5.96, 5.32]}, "In": {"mean_bond_A": 2.098, "shortest_bond_A": 2.025, "coordination": 4.8, "largest_shift_A": 0.05, "mean_PBEsol_born_charge_along_a_b_c_e": [3.18, 4.0, 4.01]}, "P": {"mean_bond_A": 1.554, "shortest_bond_A": 1.542, "coordination": 4.0, "largest_shift_A": 0.47, "mean_PBEsol_born_charge_along_a_b_c_e": [3.69, 4.84, 4.61]}, "O": {"largest_shift_A": 0.62, "mean_PBEsol_born_charge_along_a_b_c_e": [-3.16, -2.89, -2.6]}}, "framework's_bonds": {"ideal": 96, "lost": 2, "new": 0}, "valence_edge": {"over_the_mean_potential_at_the_oxygen_cores_eV": 122.48, "elements'_shares": {"O": 0.96}}, "conduction_edge": {"over_the_mean_potential_at_the_oxygen_cores_eV": 124.99, "elements'_shares": {"Ti": 0.97}}}, "changes": {"from": "anatase TiO₂, stress-free", "1000 over the mean static permittivity": {"r²SCAN+rVV10": -3.4, "PBEsol": -2.1, "LDA": -6.1, "methods_agree_on_the_sign": "yes"}, "the permittivity between fields of ±1 MV/cm along the most polarisable axis": {"r²SCAN+rVV10": 6.5, "PBEsol": 2.9, "LDA": 2.1, "methods_agree_on_the_sign": "yes"}, "the gap, in eV": {"r²SCAN+rVV10": -0.04, "PBEsol": -0.01, "LDA": -0.02, "HSE06": -0.03, "dielectric-dependent hybrid": 0.1, "methods_agree_on_the_sign": "no"}}, "r²SCAN+rVV10_structure": {"cell_A": [[7.433, 0.0, 0.0], [0.0, 7.67, 0.001], [0.0, 0.002, 9.721]], "fractional_positions": {"Ti": "0.0018 0.0005 0.0028; 0.2500 0.2432 0.4969; 0.0041 0.2499 0.2430; 0.2500 0.0011 0.7449; 0.9924 0.5036 0.0146; 0.2500 0.7466 0.4963; 0.9988 0.7544 0.2477; 0.4982 0.0005 0.0028; 0.7500 0.2412 0.4866; 0.4959 0.2499 0.2430; 0.7500 0.9911 0.7535; 0.5076 0.5036 0.0146; 0.7500 0.7627 0.5057; 0.5012 0.7544 0.2477", "In": "0.2500 0.5010 0.7461", "P": "0.7500 0.4486 0.7256", "O": "0.9884 0.0006 0.2070; 0.2500 0.2413 0.6958; 0.9989 0.2577 0.4518; 0.2500 0.9980 0.9571; 0.2500 0.0015 0.5370; 0.0051 0.2486 0.0449; 0.2500 0.2304 0.2893; 0.0006 0.0070 0.7961; 0.0219 0.5007 0.2100; 0.2500 0.7625 0.6982; 0.9958 0.7504 0.4551; 0.2500 0.5025 0.9543; 0.2500 0.5027 0.5270; 0.0037 0.7532 0.0458; 0.2500 0.7661 0.2931; 0.9292 0.4939 0.7972; 0.5116 0.0006 0.2070; 0.7500 0.2476 0.7015; 0.5011 0.2577 0.4518; 0.7500 0.9975 0.9561; 0.7500 0.0082 0.5341; 0.4949 0.2486 0.0449; 0.7500 0.2599 0.2886; 0.4994 0.0070 0.7961; 0.4781 0.5007 0.2100; 0.7500 0.7702 0.6984; 0.5042 0.7504 0.4551; 0.7500 0.4999 0.0228; 0.7500 0.4976 0.5681; 0.4963 0.7532 0.0458; 0.7500 0.7376 0.2910; 0.5708 0.4939 0.7972"}}, "notes_on_the_results": {"doubts": ["In r²SCAN+rVV10, PBEsol and the LDA the cell is polar, so its permittivity may be a frozen ferroelectric's, and far from that at room temperature."]}, "run_times": ["a search with the learned potential PET-MAD (48 atoms): 231 s on 16 vCPUs (Intel Xeon).", "a search with the learned potential PET-MAD (48 atoms): 458 s on 32 vCPUs (AMD EPYC).", "PBEsol relaxation in VASP, 3 runs (48 atoms): 348 to 709 s each on 32 vCPUs (AMD EPYC).", "PBEsol forces on displaced atoms in VASP, 7 runs (48 atoms): 1,486 to 2,919 s each on 32 vCPUs (AMD EPYC, Intel Xeon).", "r²SCAN+rVV10 relaxation in VASP, 2 runs (48 atoms): 1,101 to 1,263 s each on 32 vCPUs (AMD EPYC).", "PBEsol permittivity and Born charges by perturbation theory in VASP, 2 runs (48 atoms): 2,850 to 3,449 s each on 32 vCPUs (AMD EPYC).", "r²SCAN+rVV10 forces on displaced atoms in VASP, 4 runs (48 atoms): 846 to 1,803 s each on 32 vCPUs (AMD EPYC, Intel Xeon).", "r²SCAN+rVV10 relaxation under constant forces in VASP, 2 runs (48 atoms): 1,141 to 1,455 s each on 32 vCPUs (AMD EPYC, Intel Xeon).", "r²SCAN+rVV10 levels on a fine mesh in VASP (48 atoms): 1,543 s on 32 vCPUs (AMD EPYC).", "PBEsol relaxation under constant forces in VASP (48 atoms): 1,035 s on 32 vCPUs (AMD EPYC).", "PBEsol levels on a fine mesh in VASP, 2 runs (48 atoms): 1,180 to 1,206 s each on 32 vCPUs (AMD EPYC).", "LDA relaxation in VASP (48 atoms): 609 s on 32 vCPUs (AMD EPYC).", "LDA forces on displaced atoms in VASP, 4 runs (48 atoms): 211 to 1,846 s each on 32 vCPUs (AMD EPYC, Intel Xeon).", "LDA permittivity and Born charges by perturbation theory in VASP (48 atoms): 2,121 s on 32 vCPUs (AMD EPYC).", "LDA relaxation under constant forces in VASP (48 atoms): 381 s on 32 vCPUs (Intel Xeon).", "LDA levels on a fine mesh in VASP (48 atoms): 943 s on 32 vCPUs (AMD EPYC).", "HSE06 single point in VASP (48 atoms): 1,910 s on 32 vCPUs (AMD EPYC).", "dielectric-dependent hybrid single point in VASP (48 atoms): 1,556 s on 32 vCPUs (AMD EPYC)."]}